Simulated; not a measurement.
{"material": "TaRh₃ on diamond(001)", "family": "contacts to diamond", "design": {"semiconductor": "diamond", "face": "(001)", "contact": "TaRh3", "termination": null}, "name": "TaRh₃ on diamond(001)", "semiconductor": "diamond", "semiconductor_face": "(001)", "contact": "TaRh3", "contact_structure": "relaxed from COD 1537859", "contact_space_group": "Pm-3m", "spin": "none, so any magnetic order is left out", "terminating_element": null, "segregated_element": null, "method": "Periodic cells of alternating semiconductor and contact, each with two interfaces and its own orientation of the contact, which takes the strain. The learned potential PET-MAD chose each cell's endings and arrangement. Our DFT code then relaxed all but the semiconductor's middle in r²SCAN (PAW, 480 eV). A barrier joins r²SCAN's Fermi level to the bulk's HSE06 band edges through the electrostatic potential in that middle, with spin–orbit coupling in the valence edge. It and the interface energy are means of the cell's two interfaces. The interface energy is against the bulk semiconductor and the strained contact, whose strain energy is the learned potential's, at the chemical potentials given, which are in the middle of any range that is left free, and against the pure element for any added atoms. That with no reservoir has each cell at the potentials that favour it least, of those that the two crystals allow. A relaxation has settled once its forces are under 0.12 eV/Å and the next step promises under 0.03 eV, or once they are under 0.35 eV/Å and two steps have gained under 0.03 eV.", "check_against_measurements": {"summary": "This method failed its comparison with measurements on such contacts. Against published hole barriers of 38 contacts on bare or terminated diamond, it was 0.62 eV off (root mean square), and 0.31 eV too high on average. The difference between two contacts or terminations was 0.66 eV off, which ties with the 0.67 eV of predicting none. Compounds and interface energies are unchecked. That comparison came before terminated faces were made to keep their order, and a rerun of most of those cases was no better. The calculated gap is 5.30 eV, against a measured 5.47 (as quoted by Baumann and Nemanich, Journal of Applied Physics 83, 2072, 1998). So these values are this method's, and aren't known to be a real contact's.", "properties": {}}, "notes": ["every interface is clean and at 0 K; the search lets the outer 3 to 4 Å of each crystal mix, which for a reactive metal can take up most or all of the contact, as that may be only 11 Å thick", "the search is short and can miss the lowest arrangement, and the barriers have no image lowering or band bending", "the k-mesh is shifted to leave out the zone's centre, so states at a band's very edge aren't sampled; a negative barrier means that the Fermi level lies in the band, and its size is rough", "VASP supplied the band edges' small steps from the k-mesh to the true extrema, and the spin–orbit shift"], "electron_barrier_eV": 4.23, "hole_barrier_eV": 1.07, "hse06_band_gap_eV": 5.3, "interface_energy_J_per_m2": 4.35, "interface_energy_with_no_reservoir_J_per_m2": 4.81, "values_are": "means over the cells", "cells_without_a_result": 0, "barrier_standard_error_eV": 0.21, "barrier_standard_error_is": "from these cells' scatter", "chemical_potentials_against_the_elements_eV": {"C": 0.0, "Ta": -1.3, "Rh": -0.43}, "cells": [{"contact_face": "(100)", "contact_strains_percent": [3.0, 3.0], "area_angstrom2": 31.7, "formula": "C100Rh20Ta8", "electron_barrier_eV": 4.43, "hole_barrier_eV": 0.86, "interface_energy_J_per_m2": 4.28, "k_mesh": [6, 6, 1], "largest_force_eV_per_angstrom": 0.302, "relaxation_settled": true, "thickest_mixed_layer_angstrom": 0.0, "contact_atoms": 28, "contact_atoms_over_3.6_angstrom_from_the_semiconductors": 18, "structure_from_the_learned_potential": {"lattice_angstrom": [[2.518, 5.035, 0.0], [-5.035, 2.518, 0.0], [0.006, -1.256, 31.759]], "species": ["Rh", "Rh", "Rh", "Rh", "Ta", "Ta", "Rh", "Rh", "C", "C", "C", "C", "C", "C", "C", "C", "C", "C", "C", "C", "C", "C", "C", "C", "C", "C", "C", "C", "C", "C", "C", "C", "C", "C", "C", "C", "C", "C", "C", "C", "C", "C", "C", "C", "C", "C", "C", "C", "C", "C", "C", "C", "C", "C", "C", "C", "C", "C", "C", "C", "C", "C", "C", "C", "C", "C", "C", "C", "C", "C", "C", "C", "C", "C", "C", "C", "C", "C", "C", "C", "C", "C", "C", "C", "C", "C", "C", "C", "C", "C", "C", "C", "C", "C", "C", "C", "C", "C", "C", "C", "C", "C", "C", "C", "C", "C", "C", "C", "Rh", "Rh", "Ta", "Ta", "Rh", "Rh", "Rh", "Rh", "Rh", "Rh", "Ta", "Ta", "Rh", "Rh", "Rh", "Rh", "Rh", "Rh", "Ta", "Ta"], "cartesian_positions_angstrom": [[-2.532, 2.52, -11.74], [-1.276, 5.038, -11.732], [1.245, 3.782, -11.57], [-0.017, 1.263, -11.561], [0.618, 5.712, -9.879], [-3.171, 4.364, -9.886], [-0.87, 3.331, -9.644], [-1.676, 6.752, -9.64], [-1.258, 5.033, -8.153], [-1.265, 2.147, -7.929], [-3.781, 2.903, -7.933], [-3.793, 4.614, -7.908], [1.266, 5.466, -7.91], [-0.023, 5.096, -7.178], [-2.497, 4.984, -7.184], [-2.528, 2.52, -7.112], [-0.011, 0.1, -7.107], [0.003, 2.431, -7.107], [-2.538, 6.303, -6.299], [0.01, 3.775, -6.3], [-0.071, 6.31, -6.207], [-2.452, 3.77, -6.209], [-0.004, 1.266, -6.131], [1.254, 3.784, -5.39], [-1.295, 6.301, -5.349], [-1.23, 3.784, -5.346], [-3.762, 3.788, -5.31], [-1.283, 1.272, -5.318], [-1.262, 5.043, -4.454], [-3.768, 5.056, -4.456], [1.251, 5.039, -4.464], [-3.777, 2.523, -4.445], [-1.254, 2.526, -4.442], [0.0, 5.036, -3.561], [-2.518, 2.518, -3.561], [-2.518, 5.036, -3.561], [0.0, 0.0, -3.561], [0.0, 2.518, -3.561], [0.0, 6.294, -2.67], [-2.518, 3.777, -2.67], [-2.518, 6.294, -2.67], [0.0, 1.259, -2.67], [0.0, 3.777, -2.67], [1.259, 3.777, -1.78], [-1.259, 1.259, -1.78], [-1.259, 3.777, -1.78], [-1.259, 6.294, -1.78], [-3.777, 3.777, -1.78], [1.259, 5.036, -0.89], [-1.259, 2.518, -0.89], [-1.259, 5.036, -0.89], [-3.777, 2.518, -0.89], [1.259, 2.518, -0.89], [-2.518, 5.036, 0.0], [0.0, 0.0, 0.0], [0.0, 2.518, 0.0], [0.0, 5.036, 0.0], [-2.518, 2.518, 0.0], [-2.518, 6.294, 0.89], [0.0, 1.259, 0.89], [0.0, 3.777, 0.89], [-2.518, 1.259, 0.89], [-2.518, 3.777, 0.89], [-1.259, 3.777, 1.78], [-1.259, 6.294, 1.78], [-3.777, 3.777, 1.78], [1.259, 3.777, 1.78], [-1.259, 1.259, 1.78], [-1.259, 5.036, 2.67], [-3.777, 2.518, 2.67], [1.259, 2.518, 2.67], [1.259, 5.036, 2.67], [-1.259, 2.518, 2.67], [0.0, 2.518, 3.561], [0.0, 5.036, 3.561], [-2.518, 2.518, 3.561], [-2.518, 5.036, 3.561], [0.0, 0.0, 3.561], [-0.002, 6.294, 4.443], [-0.01, 3.774, 4.452], [-0.001, 1.259, 4.448], [-2.519, 6.295, 4.449], [-2.52, 3.78, 4.45], [-1.26, 6.292, 5.332], [-1.26, 1.257, 5.331], [-3.771, 3.779, 5.341], [1.248, 3.764, 5.338], [-1.266, 3.774, 5.346], [-3.758, 2.516, 6.204], [1.227, 5.029, 6.198], [-1.3, 5.035, 6.238], [-1.234, 2.514, 6.242], [-3.78, 5.032, 6.273], [-0.009, -0.004, 7.01], [-2.455, 2.507, 7.103], [-0.077, 5.051, 7.1], [-2.538, 5.043, 7.191], [0.013, 2.506, 7.189], [-0.007, 1.158, 7.991], [-2.532, 6.391, 7.997], [-2.525, 1.261, 8.004], [-2.511, 3.722, 8.072], [-0.031, 3.831, 8.067], [-3.801, 3.343, 8.795], [1.259, 4.203, 8.797], [-1.264, 6.667, 8.822], [-1.268, 0.885, 8.823], [-1.27, 3.771, 9.036], [-1.673, 5.478, 10.524], [-0.874, 2.075, 10.529], [-3.176, 3.107, 10.777], [0.631, 4.456, 10.774], [-5.049, 2.522, 12.458], [-3.788, 5.04, 12.46], [-1.273, 3.779, 12.621], [-2.53, 1.261, 12.631], [-0.607, 1.868, 14.43], [-1.936, 5.691, 14.43], [0.615, 4.407, 14.461], [-3.16, 3.16, 14.46], [-2.527, 1.263, 16.325], [-3.788, 5.04, 16.325], [-5.046, 2.523, 16.324], [-1.27, 3.782, 16.327], [-0.606, 1.867, 18.22], [-1.934, 5.694, 18.219], [0.62, 4.409, 18.192], [-3.162, 3.161, 18.193]]}, "structure_relaxed_in_r2scan": {"lattice_angstrom": [[2.518, 5.035, 0.0], [-5.035, 2.518, 0.0], [0.0, -1.257, 31.669]], "species": ["Rh", "Rh", "Rh", "Rh", "Ta", "Ta", "Rh", "Rh", "C", "C", "C", "C", "C", "C", "C", "C", "C", "C", "C", "C", "C", "C", "C", "C", "C", "C", "C", "C", "C", "C", "C", "C", "C", "C", "C", "C", "C", "C", "C", "C", "C", "C", "C", "C", "C", "C", "C", "C", "C", "C", "C", "C", "C", "C", "C", "C", "C", "C", "C", "C", "C", "C", "C", "C", "C", "C", "C", "C", "C", "C", "C", "C", "C", "C", "C", "C", "C", "C", "C", "C", "C", "C", "C", "C", "C", "C", "C", "C", "C", "C", "C", "C", "C", "C", "C", "C", "C", "C", "C", "C", "C", "C", "C", "C", "C", "C", "C", "C", "Rh", "Rh", "Ta", "Ta", "Rh", "Rh", "Rh", "Rh", "Rh", "Rh", "Ta", "Ta", "Rh", "Rh", "Rh", "Rh", "Rh", "Rh", "Ta", "Ta"], "cartesian_positions_angstrom": [[-2.522, 2.517, -11.707], [-1.263, 5.036, -11.674], [1.254, 3.777, -11.533], [-0.004, 1.259, -11.543], [0.666, 5.728, -9.896], [-3.19, 4.342, -9.899], [-0.811, 3.332, -9.613], [-1.714, 6.74, -9.612], [-1.26, 5.035, -8.134], [-1.268, 2.179, -7.938], [-3.765, 2.855, -7.937], [-3.789, 4.658, -7.931], [1.269, 5.409, -7.93], [-0.023, 5.083, -7.18], [-2.497, 4.985, -7.181], [-2.517, 2.514, -7.118], [0.001, 0.09, -7.113], [-0.001, 2.429, -7.113], [-2.528, 6.302, -6.298], [0.008, 3.768, -6.293], [-0.064, 6.305, -6.211], [-2.457, 3.761, -6.215], [-0.0, 1.26, -6.14], [1.26, 3.774, -5.385], [-1.291, 6.298, -5.346], [-1.233, 3.78, -5.346], [-3.758, 3.778, -5.318], [-1.278, 1.259, -5.316], [-1.259, 5.04, -4.453], [-3.768, 5.038, -4.455], [1.25, 5.03, -4.456], [-3.776, 2.52, -4.443], [-1.259, 2.52, -4.445], [0.0, 5.036, -3.561], [-2.518, 2.518, -3.561], [-2.518, 5.036, -3.561], [0.0, 0.0, -3.561], [0.0, 2.518, -3.561], [0.0, 6.294, -2.67], [-2.518, 3.777, -2.67], [-2.518, 6.294, -2.67], [0.0, 1.259, -2.67], [0.0, 3.777, -2.67], [1.259, 3.777, -1.78], [-1.259, 1.259, -1.78], [-1.259, 3.777, -1.78], [-1.259, 6.294, -1.78], [-3.777, 3.777, -1.78], [1.259, 5.036, -0.89], [-1.259, 2.518, -0.89], [-1.259, 5.036, -0.89], [-3.777, 2.518, -0.89], [1.259, 2.518, -0.89], [-2.518, 5.036, 0.0], [0.0, 0.0, 0.0], [0.0, 2.518, 0.0], [0.0, 5.036, 0.0], [-2.518, 2.518, 0.0], [-2.518, 6.294, 0.89], [0.0, 1.259, 0.89], [0.0, 3.777, 0.89], [-2.518, 1.259, 0.89], [-2.518, 3.777, 0.89], [-1.259, 3.777, 1.78], [-1.259, 6.294, 1.78], [-3.777, 3.777, 1.78], [1.259, 3.777, 1.78], [-1.259, 1.259, 1.78], [-1.259, 5.036, 2.67], [-3.777, 2.518, 2.67], [1.259, 2.518, 2.67], [1.259, 5.036, 2.67], [-1.259, 2.518, 2.67], [0.0, 2.518, 3.561], [0.0, 5.036, 3.561], [-2.518, 2.518, 3.561], [-2.518, 5.036, 3.561], [0.0, 0.0, 3.561], [0.003, 6.294, 4.446], [-0.002, 3.774, 4.453], [0.01, 1.261, 4.451], [-2.524, 6.293, 4.451], [-2.519, 3.779, 4.453], [-1.26, 6.292, 5.328], [-1.253, 1.259, 5.33], [-3.765, 3.778, 5.353], [1.247, 3.77, 5.347], [-1.26, 3.781, 5.344], [-3.756, 2.511, 6.209], [1.241, 5.036, 6.204], [-1.278, 5.04, 6.239], [-1.236, 2.519, 6.232], [-3.783, 5.035, 6.277], [-0.0, -0.004, 7.029], [-2.456, 2.516, 7.107], [-0.054, 5.046, 7.109], [-2.526, 5.043, 7.178], [0.001, 2.506, 7.184], [-0.0, 1.167, 8.002], [-2.514, 6.379, 8.002], [-2.516, 1.264, 8.004], [-2.495, 3.736, 8.076], [-0.02, 3.82, 8.072], [-3.786, 3.399, 8.821], [1.272, 4.149, 8.82], [-1.247, 6.633, 8.827], [-1.27, 0.923, 8.827], [-1.257, 3.775, 9.025], [-1.71, 5.48, 10.501], [-0.814, 2.078, 10.502], [-3.192, 3.084, 10.791], [0.668, 4.474, 10.785], [-5.04, 2.519, 12.434], [-3.78, 5.038, 12.423], [-1.262, 3.779, 12.567], [-2.521, 1.26, 12.6], [-0.62, 1.89, 14.395], [-1.905, 5.667, 14.395], [0.61, 4.402, 14.439], [-3.135, 3.154, 14.438], [-2.521, 1.261, 16.28], [-3.78, 5.037, 16.28], [-5.039, 2.52, 16.28], [-1.263, 3.779, 16.28], [-0.622, 1.89, 18.166], [-1.904, 5.667, 18.166], [0.611, 4.403, 18.121], [-3.136, 3.154, 18.122]]}}, {"contact_face": "(100)", "contact_strains_percent": [-2.3, -2.3], "area_angstrom2": 57.1, "formula": "C201Rh40Ta16", "electron_barrier_eV": 4.02, "hole_barrier_eV": 1.28, "interface_energy_J_per_m2": 4.42, "k_mesh": [4, 4, 1], "largest_force_eV_per_angstrom": 0.346, "relaxation_settled": true, "thickest_mixed_layer_angstrom": 0.0, "contact_atoms": 56, "contact_atoms_over_3.6_angstrom_from_the_semiconductors": 37, "structure_from_the_learned_potential": {"lattice_angstrom": [[7.553, 0.0, 0.0], [0.0, 7.553, 0.0], [-0.007, 1.512, 34.254]], "species": ["Rh", "Rh", "Rh", "Rh", "Rh", "Rh", "Rh", "Rh", "Ta", "Ta", "Ta", "Ta", "Rh", "Rh", "Rh", "Rh", "C", "C", "C", "C", "C", "C", "C", "C", "C", "C", "C", "C", "C", "C", "C", "C", "C", "C", "C", "C", "C", "C", "C", "C", "C", "C", "C", "C", "C", "C", "C", "C", "C", "C", "C", "C", "C", "C", "C", "C", "C", "C", "C", "C", "C", "C", "C", "C", "C", "C", "C", "C", "C", "C", "C", "C", "C", "C", "C", "C", "C", "C", "C", "C", "C", "C", "C", "C", "C", "C", "C", "C", "C", "C", "C", "C", "C", "C", "C", "C", "C", "C", "C", "C", "C", "C", "C", "C", "C", "C", "C", "C", "C", "C", "C", "C", "C", "C", "C", "C", "C", "C", "C", "C", "C", "C", "C", "C", "C", "C", "C", "C", "C", "C", "C", "C", "C", "C", "C", "C", "C", "C", "C", "C", "C", "C", "C", "C", "C", "C", "C", "C", "C", "C", "C", "C", "C", "C", "C", "C", "C", "C", "C", "C", "C", "C", "C", "C", "C", "C", "C", "C", "C", "C", "C", "C", "C", "C", "C", "C", "C", "C", "C", "C", "C", "C", "C", "C", "C", "C", "C", "C", "C", "C", "C", "C", "C", "C", "C", "C", "C", "C", "C", "C", "C", "C", "C", "C", "C", "C", "C", "C", "C", "C", "C", "C", "C", "C", "C", "C", "C", "Rh", "Rh", "Rh", "Rh", "Ta", "Ta", "Ta", "Ta", "Rh", "Rh", "Rh", "Rh", "Rh", "Rh", "Rh", "Rh", "Rh", "Rh", "Rh", "Rh", "Ta", "Ta", "Ta", "Ta", "Rh", "Rh", "Rh", "Rh", "Rh", "Rh", "Rh", "Rh", "Rh", "Rh", "Rh", "Rh", "Ta", "Ta", "Ta", "Ta"], "cartesian_positions_angstrom": [[0.008, 0.704, -13.653], [3.784, 0.669, -13.613], [0.008, 4.444, -13.615], [1.902, 6.33, -13.61], [5.664, 6.33, -13.607], [3.784, 4.427, -13.53], [5.671, 2.549, -13.499], [1.896, 2.55, -13.498], [0.007, 6.462, -11.88], [7.559, 2.428, -11.718], [3.78, 6.258, -11.687], [3.786, 2.617, -11.646], [2.069, 0.6, -11.518], [5.496, 0.599, -11.517], [1.897, 4.482, -11.511], [5.664, 4.488, -11.506], [7.56, 4.64, -10.554], [5.094, 6.278, -9.937], [2.464, 6.263, -9.937], [-0.005, 6.072, -9.801], [2.514, 1.695, -9.72], [5.047, 1.709, -9.727], [0.003, 1.723, -9.703], [2.497, 3.353, -9.698], [5.066, 3.368, -9.698], [7.553, 3.517, -9.552], [3.779, 6.277, -9.054], [1.26, 6.249, -9.0], [6.29, 6.255, -8.996], [3.788, 1.355, -8.909], [6.298, 1.376, -8.896], [1.253, 1.37, -8.894], [3.778, 3.694, -8.892], [1.283, 3.675, -8.788], [6.278, 3.685, -8.784], [3.78, 0.022, -8.114], [6.3, 0.016, -8.094], [3.78, 5.007, -8.087], [1.25, 0.01, -8.093], [6.255, 5.012, -8.021], [1.286, 5.006, -8.017], [3.78, 2.511, -7.91], [1.269, 2.502, -7.866], [6.291, 2.508, -7.868], [2.521, -0.003, -7.186], [5.034, -0.001, -7.183], [7.554, 7.549, -7.172], [2.53, 5.03, -7.146], [5.022, 5.04, -7.14], [7.545, 5.036, -7.136], [5.031, 2.509, -7.044], [2.53, 2.508, -7.042], [0.002, 2.508, -7.03], [2.52, 6.293, -6.267], [5.024, 6.299, -6.256], [-0.006, 6.29, -6.251], [2.526, 1.234, -6.218], [7.556, 1.235, -6.211], [5.029, 1.236, -6.221], [5.028, 3.786, -6.203], [7.555, 3.788, -6.2], [2.527, 3.784, -6.207], [6.288, 6.296, -5.348], [3.769, 6.3, -5.356], [1.256, 6.295, -5.359], [1.266, 3.795, -5.328], [1.264, 1.243, -5.329], [3.779, 1.236, -5.329], [6.294, 3.796, -5.328], [6.293, 1.24, -5.332], [3.774, 3.781, -5.324], [6.29, 2.52, -4.453], [1.261, 5.041, -4.447], [3.777, 7.546, -4.448], [1.262, 2.519, -4.447], [3.777, 5.034, -4.453], [6.292, 7.551, -4.449], [1.261, 7.55, -4.453], [6.293, 5.036, -4.446], [3.776, 2.512, -4.444], [0.0, 0.0, -3.561], [0.0, 2.518, -3.561], [0.0, 5.036, -3.561], [2.518, 0.0, -3.561], [2.518, 2.518, -3.561], [2.518, 5.036, -3.561], [5.036, 0.0, -3.561], [5.036, 2.518, -3.561], [5.036, 5.036, -3.561], [0.0, 1.259, -2.67], [0.0, 3.777, -2.67], [0.0, 6.294, -2.67], [2.518, 1.259, -2.67], [2.518, 3.777, -2.67], [2.518, 6.294, -2.67], [5.036, 1.259, -2.67], [5.036, 3.777, -2.67], [5.036, 6.294, -2.67], [1.259, 6.294, -1.78], [1.259, 1.259, -1.78], [1.259, 3.777, -1.78], [3.777, 6.294, -1.78], [3.777, 1.259, -1.78], [3.777, 3.777, -1.78], [6.294, 6.294, -1.78], [6.294, 1.259, -1.78], [6.294, 3.777, -1.78], [1.259, 7.553, -0.89], [1.259, 2.518, -0.89], [1.259, 5.036, -0.89], [3.777, 7.553, -0.89], [3.777, 2.518, -0.89], [3.777, 5.036, -0.89], [6.294, 7.553, -0.89], [6.294, 2.518, -0.89], [6.294, 5.036, -0.89], [2.518, 5.036, 0.0], [2.518, 0.0, 0.0], [2.518, 2.518, 0.0], [5.036, 5.036, 0.0], [5.036, 0.0, 0.0], [5.036, 2.518, 0.0], [7.553, 5.036, 0.0], [7.553, 0.0, 0.0], [7.553, 2.518, 0.0], [2.518, 6.294, 0.89], [2.518, 1.259, 0.89], [2.518, 3.777, 0.89], [5.036, 6.294, 0.89], [5.036, 1.259, 0.89], [5.036, 3.777, 0.89], [7.553, 6.294, 0.89], [7.553, 1.259, 0.89], [7.553, 3.777, 0.89], [3.777, 3.777, 1.78], [3.777, 6.294, 1.78], [3.777, 1.259, 1.78], [6.294, 3.777, 1.78], [6.294, 6.294, 1.78], [6.294, 1.259, 1.78], [1.259, 3.777, 1.78], [1.259, 6.294, 1.78], [1.259, 1.259, 1.78], [3.777, 5.036, 2.67], [3.777, 7.553, 2.67], [3.777, 2.518, 2.67], [6.294, 5.036, 2.67], [6.294, 7.553, 2.67], [6.294, 2.518, 2.67], [1.259, 5.036, 2.67], [1.259, 7.553, 2.67], [1.259, 2.518, 2.67], [5.036, 2.518, 3.561], [5.036, 5.036, 3.561], [5.036, 0.0, 3.561], [7.553, 2.518, 3.561], [7.553, 5.036, 3.561], [7.553, 0.0, 3.561], [2.518, 2.518, 3.561], [2.518, 5.036, 3.561], [2.518, 0.0, 3.561], [5.035, 1.268, 4.439], [7.552, 1.267, 4.438], [2.516, 1.272, 4.435], [2.516, 6.276, 4.446], [0.006, 6.28, 4.442], [5.037, 6.279, 4.442], [-0.005, 3.782, 4.469], [2.52, 3.782, 4.466], [5.036, 3.784, 4.468], [3.776, 1.273, 5.308], [6.298, 1.266, 5.318], [6.301, 6.282, 5.323], [1.253, 1.268, 5.319], [3.779, 6.278, 5.32], [1.25, 6.282, 5.336], [3.777, 3.787, 5.365], [6.3, 3.78, 5.372], [1.254, 3.777, 5.362], [3.785, 0.001, 6.139], [6.294, 7.546, 6.166], [1.256, 7.552, 6.172], [6.309, 2.517, 6.249], [3.774, 2.52, 6.242], [1.248, 2.518, 6.247], [3.773, 5.042, 6.276], [6.308, 5.046, 6.286], [1.243, 5.034, 6.276], [2.537, 7.555, 6.995], [5.02, 0.002, 7.002], [7.552, 7.56, 7.031], [5.064, 2.51, 7.117], [2.49, 2.506, 7.12], [2.495, 5.051, 7.169], [5.053, 5.048, 7.172], [0.002, 2.496, 7.174], [7.551, 5.067, 7.231], [2.512, 1.185, 7.923], [5.031, 1.187, 7.924], [2.515, 6.403, 7.982], [5.04, 6.401, 7.981], [-0.003, 1.192, 7.994], [0.0, 6.414, 8.063], [2.508, 3.767, 8.093], [5.043, 3.769, 8.092], [7.549, 3.752, 8.137], [3.772, 1.14, 8.739], [3.778, 6.459, 8.754], [6.267, 0.882, 8.804], [1.275, 0.891, 8.806], [6.266, 6.771, 8.878], [1.288, 6.782, 8.875], [3.778, 3.609, 8.89], [1.289, 3.717, 9.004], [6.259, 3.713, 9.0], [3.77, 2.31, 9.646], [3.771, 5.969, 10.045], [5.773, 2.167, 10.554], [1.776, 2.18, 10.557], [5.686, 5.97, 10.836], [1.852, 5.948, 10.818], [-0.019, 4.112, 10.698], [0.002, 0.23, 10.813], [3.771, 0.405, 10.863], [3.784, 4.027, 10.994], [-0.0, 2.186, 12.623], [5.662, 0.312, 12.7], [1.886, 0.307, 12.695], [-0.0, 5.946, 12.719], [5.67, 4.05, 12.748], [1.882, 4.05, 12.745], [3.775, 5.976, 12.824], [3.776, 2.161, 12.86], [5.687, 5.96, 14.72], [5.688, 2.166, 14.708], [1.865, 5.961, 14.72], [1.864, 2.164, 14.706], [3.772, 4.08, 14.724], [3.776, 0.278, 14.777], [0.0, 4.052, 14.779], [-0.002, 0.3, 14.732], [3.778, 5.946, 16.709], [3.778, 2.178, 16.698], [0.001, 5.955, 16.709], [0.001, 2.173, 16.709], [5.665, 4.065, 16.701], [5.669, 0.286, 16.708], [1.888, 4.064, 16.701], [1.885, 0.286, 16.709], [5.644, 5.936, 18.705], [5.663, 2.189, 18.69], [1.911, 5.936, 18.705], [1.892, 2.189, 18.69], [3.776, 4.049, 18.661], [3.776, 0.301, 18.627], [-0.001, 4.087, 18.635], [-0.001, 0.258, 18.672]]}, "structure_relaxed_in_r2scan": {"lattice_angstrom": [[7.553, 0.0, 0.0], [0.0, 7.553, 0.0], [-0.0, 1.383, 34.252]], "species": ["Rh", "Rh", "Rh", "Rh", "Rh", "Rh", "Rh", "Rh", "Ta", "Ta", "Ta", "Ta", "Rh", "Rh", "Rh", "Rh", "C", "C", "C", "C", "C", "C", "C", "C", "C", "C", "C", "C", "C", "C", "C", "C", "C", "C", "C", "C", "C", "C", "C", "C", "C", "C", "C", "C", "C", "C", "C", "C", "C", "C", "C", "C", "C", "C", "C", "C", "C", "C", "C", "C", "C", "C", "C", "C", "C", "C", "C", "C", "C", "C", "C", "C", "C", "C", "C", "C", "C", "C", "C", "C", "C", "C", "C", "C", "C", "C", "C", "C", "C", "C", "C", "C", "C", "C", "C", "C", "C", "C", "C", "C", "C", "C", "C", "C", "C", "C", "C", "C", "C", "C", "C", "C", "C", "C", "C", "C", "C", "C", "C", "C", "C", "C", "C", "C", "C", "C", "C", "C", "C", "C", "C", "C", "C", "C", "C", "C", "C", "C", "C", "C", "C", "C", "C", "C", "C", "C", "C", "C", "C", "C", "C", "C", "C", "C", "C", "C", "C", "C", "C", "C", "C", "C", "C", "C", "C", "C", "C", "C", "C", "C", "C", "C", "C", "C", "C", "C", "C", "C", "C", "C", "C", "C", "C", "C", "C", "C", "C", "C", "C", "C", "C", "C", "C", "C", "C", "C", "C", "C", "C", "C", "C", "C", "C", "C", "C", "C", "C", "C", "C", "C", "C", "C", "C", "C", "C", "C", "C", "Rh", "Rh", "Rh", "Rh", "Ta", "Ta", "Ta", "Ta", "Rh", "Rh", "Rh", "Rh", "Rh", "Rh", "Rh", "Rh", "Rh", "Rh", "Rh", "Rh", "Ta", "Ta", "Ta", "Ta", "Rh", "Rh", "Rh", "Rh", "Rh", "Rh", "Rh", "Rh", "Rh", "Rh", "Rh", "Rh", "Ta", "Ta", "Ta", "Ta"], "cartesian_positions_angstrom": [[0.001, 0.747, -13.641], [3.778, 0.708, -13.597], [0.001, 4.474, -13.616], [1.905, 6.362, -13.606], [5.65, 6.362, -13.605], [3.778, 4.448, -13.532], [5.671, 2.58, -13.48], [1.884, 2.58, -13.48], [0.001, 6.495, -11.876], [7.554, 2.492, -11.69], [3.777, 6.314, -11.708], [3.778, 2.617, -11.651], [2.062, 0.605, -11.469], [5.492, 0.604, -11.468], [1.92, 4.524, -11.506], [5.634, 4.526, -11.504], [7.554, 4.709, -10.561], [5.093, 6.31, -9.935], [2.459, 6.306, -9.937], [-0.002, 6.138, -9.791], [2.507, 1.706, -9.713], [5.043, 1.708, -9.712], [0.0, 1.6, -9.731], [2.494, 3.386, -9.706], [5.063, 3.387, -9.706], [7.553, 3.628, -9.581], [3.775, 6.298, -9.071], [1.264, 6.275, -8.993], [6.287, 6.274, -8.991], [3.775, 1.368, -8.901], [6.304, 1.365, -8.893], [1.247, 1.364, -8.892], [3.778, 3.715, -8.899], [1.274, 3.698, -8.805], [6.281, 3.701, -8.803], [3.772, 0.032, -8.115], [6.286, 0.02, -8.081], [3.774, 5.029, -8.09], [1.259, 0.019, -8.082], [6.262, 5.028, -8.02], [1.293, 5.028, -8.023], [3.778, 2.533, -7.917], [1.25, 2.521, -7.881], [6.303, 2.522, -7.882], [2.521, 0.003, -7.181], [5.022, 0.006, -7.182], [7.55, 7.564, -7.177], [2.533, 5.037, -7.144], [5.019, 5.037, -7.149], [7.555, 5.037, -7.142], [5.034, 2.512, -7.054], [2.521, 2.512, -7.055], [-0.001, 2.511, -7.033], [2.521, 6.301, -6.264], [5.026, 6.3, -6.267], [-0.003, 6.304, -6.266], [2.522, 1.242, -6.22], [7.555, 1.239, -6.211], [5.034, 1.242, -6.22], [5.029, 3.786, -6.212], [7.555, 3.791, -6.206], [2.526, 3.785, -6.212], [6.291, 6.297, -5.36], [3.775, 6.301, -5.361], [1.255, 6.296, -5.36], [1.263, 3.787, -5.331], [1.261, 1.241, -5.331], [3.778, 1.243, -5.333], [6.293, 3.789, -5.33], [6.296, 1.243, -5.331], [3.777, 3.788, -5.329], [6.292, 2.517, -4.448], [1.261, 5.038, -4.453], [3.776, 7.549, -4.452], [1.261, 2.516, -4.447], [3.777, 5.042, -4.452], [6.293, 7.549, -4.451], [1.261, 7.548, -4.451], [6.293, 5.039, -4.453], [3.776, 2.519, -4.448], [0.0, 0.0, -3.561], [0.0, 2.518, -3.561], [0.0, 5.036, -3.561], [2.518, 0.0, -3.561], [2.518, 2.518, -3.561], [2.518, 5.036, -3.561], [5.036, 0.0, -3.561], [5.036, 2.518, -3.561], [5.036, 5.036, -3.561], [0.0, 1.259, -2.67], [0.0, 3.777, -2.67], [0.0, 6.294, -2.67], [2.518, 1.259, -2.67], [2.518, 3.777, -2.67], [2.518, 6.294, -2.67], [5.036, 1.259, -2.67], [5.036, 3.777, -2.67], [5.036, 6.294, -2.67], [1.259, 6.294, -1.78], [1.259, 1.259, -1.78], [1.259, 3.777, -1.78], [3.777, 6.294, -1.78], [3.777, 1.259, -1.78], [3.777, 3.777, -1.78], [6.294, 6.294, -1.78], [6.294, 1.259, -1.78], [6.294, 3.777, -1.78], [1.259, 7.553, -0.89], [1.259, 2.518, -0.89], [1.259, 5.036, -0.89], [3.777, 7.553, -0.89], [3.777, 2.518, -0.89], [3.777, 5.036, -0.89], [6.294, 7.553, -0.89], [6.294, 2.518, -0.89], [6.294, 5.036, -0.89], [2.518, 5.036, 0.0], [2.518, 0.0, 0.0], [2.518, 2.518, 0.0], [5.036, 5.036, 0.0], [5.036, 0.0, 0.0], [5.036, 2.518, 0.0], [7.553, 5.036, 0.0], [7.553, 0.0, 0.0], [7.553, 2.518, 0.0], [2.518, 6.294, 0.89], [2.518, 1.259, 0.89], [2.518, 3.777, 0.89], [5.036, 6.294, 0.89], [5.036, 1.259, 0.89], [5.036, 3.777, 0.89], [7.553, 6.294, 0.89], [7.553, 1.259, 0.89], [7.553, 3.777, 0.89], [3.777, 3.777, 1.78], [3.777, 6.294, 1.78], [3.777, 1.259, 1.78], [6.294, 3.777, 1.78], [6.294, 6.294, 1.78], [6.294, 1.259, 1.78], [1.259, 3.777, 1.78], [1.259, 6.294, 1.78], [1.259, 1.259, 1.78], [3.777, 5.036, 2.67], [3.777, 7.553, 2.67], [3.777, 2.518, 2.67], [6.294, 5.036, 2.67], [6.294, 7.553, 2.67], [6.294, 2.518, 2.67], [1.259, 5.036, 2.67], [1.259, 7.553, 2.67], [1.259, 2.518, 2.67], [5.036, 2.518, 3.561], [5.036, 5.036, 3.561], [5.036, 0.0, 3.561], [7.553, 2.518, 3.561], [7.553, 5.036, 3.561], [7.553, 0.0, 3.561], [2.518, 2.518, 3.561], [2.518, 5.036, 3.561], [2.518, 0.0, 3.561], [5.039, 1.271, 4.44], [7.553, 1.267, 4.437], [2.515, 1.272, 4.441], [2.514, 6.278, 4.444], [0.003, 6.28, 4.445], [5.038, 6.278, 4.444], [0.001, 3.781, 4.468], [2.509, 3.78, 4.469], [5.039, 3.781, 4.468], [3.778, 1.271, 5.314], [6.304, 1.267, 5.322], [6.301, 6.277, 5.332], [1.249, 1.267, 5.325], [3.776, 6.279, 5.319], [1.253, 6.275, 5.336], [3.775, 3.775, 5.362], [6.304, 3.777, 5.372], [1.247, 3.78, 5.378], [3.775, -0.003, 6.144], [6.297, 7.548, 6.168], [1.253, 7.548, 6.168], [6.304, 2.516, 6.259], [3.776, 2.516, 6.251], [1.251, 2.516, 6.261], [3.778, 5.034, 6.266], [6.297, 5.033, 6.288], [1.256, 5.034, 6.292], [2.525, 7.551, 6.996], [5.024, -0.004, 6.994], [7.552, 7.545, 7.037], [5.064, 2.497, 7.135], [2.492, 2.496, 7.137], [2.516, 5.043, 7.179], [5.041, 5.04, 7.18], [-0.001, 2.49, 7.189], [7.55, 5.053, 7.225], [2.511, 1.175, 7.933], [5.045, 1.173, 7.928], [2.513, 6.391, 7.972], [5.039, 6.39, 7.969], [0.001, 1.18, 8.0], [0.002, 6.387, 8.046], [2.51, 3.751, 8.105], [5.045, 3.75, 8.105], [7.556, 3.764, 8.171], [3.78, 1.113, 8.724], [3.777, 6.456, 8.749], [6.275, 0.873, 8.816], [1.278, 0.874, 8.818], [6.27, 6.747, 8.852], [1.283, 6.748, 8.854], [3.778, 3.586, 8.901], [1.308, 3.741, 9.038], [6.248, 3.739, 9.034], [3.776, 2.245, 9.662], [3.776, 5.939, 10.037], [5.784, 2.11, 10.589], [1.769, 2.115, 10.59], [5.76, 5.82, 10.731], [1.791, 5.814, 10.727], [-0.004, 3.99, 10.801], [0.002, 0.171, 10.802], [3.775, 0.325, 10.875], [3.778, 3.984, 10.988], [0.0, 2.08, 12.656], [5.669, 0.209, 12.674], [1.884, 0.209, 12.673], [0.001, 5.867, 12.707], [5.677, 3.96, 12.747], [1.878, 3.96, 12.746], [3.777, 5.889, 12.819], [3.777, 2.073, 12.863], [5.691, 5.881, 14.714], [5.697, 2.063, 14.714], [1.863, 5.882, 14.714], [1.857, 2.062, 14.714], [3.776, 3.988, 14.732], [3.777, 0.189, 14.782], [0.001, 3.966, 14.79], [-0.0, 0.203, 14.768], [3.777, 5.857, 16.703], [3.777, 2.089, 16.697], [0.0, 5.863, 16.71], [0.0, 2.083, 16.727], [5.664, 3.974, 16.687], [5.672, 0.194, 16.723], [1.89, 3.974, 16.687], [1.882, 0.194, 16.723], [5.645, 5.834, 18.706], [5.66, 2.109, 18.69], [1.909, 5.834, 18.706], [1.895, 2.109, 18.69], [3.777, 3.958, 18.644], [3.777, 0.208, 18.619], [-0.0, 3.991, 18.626], [0.0, 0.176, 18.688]]}}], "notes_on_the_results": {"notes": ["the search could add or remove atoms at the chemical potentials given, as if from a reservoir, and the interface energy includes what that gained; had the two crystals been their only source, with pure elements left over, the same cells would give 4.81 J/m², or less if those elements reacted in turn"]}, "run_times": ["structure search with the learned potential PET-MAD, 2 runs (128 to 257 atoms): 728 to 2,013 s each on 16 vCPUs (AMD EPYC).", "r²SCAN relaxation in our DFT code, 2 runs (128 to 257 atoms): 120 to 428 s each on 16 vCPUs (AMD EPYC).", "r²SCAN single point in our DFT code (128 atoms): 368 s on 16 vCPUs (AMD EPYC).", "r²SCAN single point in our DFT code (257 atoms): 222 s on 16 vCPUs (AMD EPYC)."]}